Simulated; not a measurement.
{"formula": "K", "space_group": "Cmcm", "property": "orbital make-up of the electronic states", "method": {"name": "r²SCAN, with Löwdin's projections of the states", "program": "our DFT code", "known_error": "In our tests on 61 crystals, our DFT code and VASP agreed within 0.05 eV on a centre and 1 point on a share nine times in ten, but another choice of orbitals often changes a share by 10 to 60% of itself, and typically moves a centre by 0.1 eV, or by 0.3 for an early metal's d and 0.7 for a metal's p."}, "notes": ["Our DFT code projects the states on free atoms' orbitals, made orthogonal by Löwdin's method, and our own script averages over energy, so counts and shares are approximate.", "A shell's centre is the mean energy of the middle 80% of its filled states, over all its element's atoms, and its marks are the means around their 10% and 90% points. Its count includes its share of the bonds, so a formally empty shell has one too.", "Energies are from the Fermi level, and states are counted down to −17 eV. A shell may have gaps between its marks, so its centre is a mean and needn't be a level. Weight in a distant band can pull a mark far out, and the centre too.", "Densities of states are of both spins, and are converged to about 5%, except beside narrow peaks and in dips. Those at the Fermi level are averaged over about 0.1 eV, so beside a steep edge they take in its tail.", "The remaining notes are on the crystal's structure and ground state.", "The crystal's structure is within 0.1 Å of space group P6_3/mmc."], "structure": {"cell": {"a": 4.791, "b": 8.218, "c": 15.599}, "sites": [["K", "4a", 0, 0, 0], ["K", "4c", 0, 0.3381, 0.25]], "relaxed_in": "r²SCAN", "starting_structure": "a calculated one from the Materials Project"}, "values": {"filled_shells": {"K 3p": {"electrons_per_atom": 6.0, "centre_eV": -16.32, "lower_mark_eV": -16.4, "upper_mark_eV": -16.3}}, "states_at_the_fermi_level_per_eV_per_atom": 0.74, "mean_states_per_eV_per_atom_in_ranges_from_the_fermi_level": {"−1.5 to 0 eV": 0.55, "−0.3 to 0 eV": 0.71, "0 to 0.3 eV": 0.84, "0 to 1.5 eV": 1.0}}, "ground_state": {"method": "r²SCAN", "program": "our DFT code", "energy_above_hull_meV_per_atom": 0, "magnetic_order": "none"}, "notes_on_the_results": {"notes": ["Within 1.5 eV of the Fermi level the density of states, per eV and atom and averaged over about 0.1 eV, is highest (1.26) at +1.30 eV. Within 1.5 eV of the Fermi level it is lowest (0.36) at the lower end of that range.", "The remaining notes are on the crystal's structure and ground state.", "The crystal's relaxation began in space group Pnma with 8 atoms in the primitive cell, and ended within 0.03 Å of the higher symmetry of space group Cmcm."]}, "run_times": {"this_property": ["Our DFT code, r²SCAN single point with density of states (4 atoms, 243 k-points, 1,280-point k-mesh for the density of states): 14 s on 16 vCPUs (AMD EPYC)."]}}